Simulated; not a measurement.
{"formula": "Ge", "space_group": "Fd-3m", "property": "a dopant's or impurity's charge states, levels and formation energy", "of": {"defect": "interstitial Cr"}, "series": ["Guests between the atoms in Ge (Fd-3m)", "Cr between the atoms in different crystals"], "results": {"r²SCAN": {"method": {"name": "r²SCAN supercell at one k-point, searched from several starting structures in PBEsol, corrected for its size, and set against HSE06's band edges, with the energies of the states that are stable or nearly so from a larger supercell of 128 atoms at four k-points", "program": "VASP 6.6.1 for the supercells and the alignment of the band edges, and our DFT code for the host's permittivities, gap in HSE06 and competing phases, with our own scripts for the search, the relaxations and the size correction", "known_error": "As it's run here, against 10 measured levels of interstitials (all in Si or Ge), this method was 0.08 eV off on average, or 7% of the gap (18% at worst), where guessing mid-gap is 27% off. Any that it didn't find in the gap (2) count as at its edge. That passed our mark. For impurities of all sorts it missed our pass mark in Ge, since it lacked over a fifth of the levels and it often mistook the change from one guest to another: 29 levels were 24% of the gap off on average, and mostly too high. The tests of the method as it's run here weren't blind: the calculation, and our rules for which values count, were refined after results on those cases had been seen, though nothing was fitted to them. Formation energies were checked only for 8 interstitial 3d metals in Si, and were 0.43 eV (16%) from measured ones on average, and mostly too low.", "formation_energies": "They are VASP's, all raised by 0.01 eV, which is our DFT code's difference from it on single points at a charge of +1, each with its own elements. That is because VASP's PAW files here are lighter."}, "values": {"host_band_gap_in_HSE06_eV": 0.76, "stable_charges": [1, 0], "further_charges_may_be_stable": true, "transition_levels": [{"charges": "+1/0", "above_valence_band_eV": null, "below_conduction_band_eV": null}], "formation_energy_with_fermi_level_at_valence_band_top_eV": {"+2": 2.02, "+1": 1.78, "0": null}, "formation_energy_with_fermi_level_in_mid_gap_eV": 2.16, "growth_for_these_energies": {"favours_the_defect": "most", "chemical_potentials_from_elements_at_0_K_eV": {"Cr": -0.02}, "in_equilibrium_with": ["solid Cr₅Ge₃ from the Materials Project"]}, "unpaired_electrons": {"+1": 5}}, "bader_charges": {"method": "Bader's partition of r²SCAN's density in our DFT code, on VASP's structures and spins, in units of e. They are usually much smaller than formal charges.", "by_the_cell's_charge": {"+1": {"guest": 0.77, "nearest_neighbours": [{"element": "Ge", "count": 10, "mean_charge": -0.08, "in_the_perfect_crystal": 0.0}]}}}, "second_code": {"method": "Our DFT code repeated the stable states in r²SCAN as single points on VASP's structures and spins, with its own PAW files and its own energies of the elements. It then searched each for a lower electronic state, with the spin free and the atoms held. The structures, the band edges, any change in a larger supercell and any hydrogen-like estimate are taken from the first calculation, so those aren't checked.", "formation_energy_from_the_elements_in_mid_gap": {"VASP_eV": 2.14, "dft_eV": 2.14, "difference_as_percent": 0.2}, "search_by_charge": {"+1": "It found no state more than 0.05 eV lower."}}}, "HSE06": {"method": {"name": "HSE06 supercell at one k-point, with the atoms relaxed from where r²SCAN left them after a search in PBEsol, and corrected for its size, with r²SCAN's changes of energy in a larger supercell of 128 atoms at four k-points", "program": "Our DFT code, after the semilocal runs in VASP 6.6.1, with our own scripts for the search, the relaxations and the size correction", "known_error": "As it's run here, against 9 measured levels of interstitials (all in Si or Ge), this method was 0.13 eV off on average, or 12% of the gap (28% at worst), where guessing mid-gap is 26% off. Any that it didn't find in the gap (2) count as at its edge. That missed our pass mark, since it lacked over a fifth of the levels. It gave no value for 1 more. For impurities of all sorts it missed our pass mark in Ge, since it lacked over a fifth of the levels and it often mistook the change from one guest to another: 30 levels were 24% of the gap off on average, and mostly too high. The tests of the method as it's run here weren't blind: the calculation, and our rules for which values count, were refined after results on those cases had been seen, though nothing was fitted to them."}, "values": {"host_band_gap_eV": 0.76, "stable_charges": [1, 0], "further_charges_may_be_stable": true, "transition_levels": [{"charges": "+1/0", "above_valence_band_eV": null, "below_conduction_band_eV": null}]}}, "DD-RSH-CAM": {"method": {"name": "DD-RSH-CAM supercell at one k-point, with the atoms relaxed from where r²SCAN left them after a search in PBEsol, and corrected for its size, with r²SCAN's changes of energy in a larger supercell of 128 atoms at four k-points", "program": "Our DFT code, after the semilocal runs in VASP 6.6.1, with our own scripts for the search, the relaxations and the size correction", "known_error": "As it's run here, against 9 measured levels of interstitials (all in Si or Ge), this method was 0.23 eV off on average, or 20% of the gap (54% at worst), and mostly too high, where guessing mid-gap is 26% off. Any that it didn't find in the gap (2) count as at its edge. That missed our pass mark, since it lacked over a fifth of the levels. It gave no value for 1 more. For impurities of all sorts it missed our pass mark in Ge, since it lacked over a fifth of the levels and it often mistook the change from one guest to another: 30 levels were 23% of the gap off on average, and mostly too high. The tests of the method as it's run here weren't blind: the calculation, and our rules for which values count, were refined after results on those cases had been seen, though nothing was fitted to them."}, "values": {"host_band_gap_eV": 0.71, "stable_charges": [1, 0], "further_charges_may_be_stable": true, "transition_levels": [{"charges": "+1/0", "above_valence_band_eV": null, "below_conduction_band_eV": null}]}}}, "agreement": "The functionals r²SCAN, HSE06 and DD-RSH-CAM agree that this defect can turn positive (a donor level), and that it is stable at a charge of +1 and 0. A level counts here however deep it is, and needn't dope the crystal. Further charges may be stable in each. No level has a value in two of them. Levels that aren't settled in r²SCAN, HSE06 and DD-RSH-CAM are left out of this comparison, and may differ more. These results aren't independent: the hybrids start from r²SCAN's structures and spins, or from each other's, and try no other charge, and r²SCAN takes HSE06's band edges.", "formation_energy_from_the_elements_in_mid_gap": {"about": "The guest comes from its element at 0 K, and any atom that it replaces returns to its own, so no compound limits their chemical potentials. The Fermi level is in the middle of HSE06's gap, and each method has its own lowest charge there. The elements have r²SCAN's structures and magnetic orders in each method, but for weak moments and moves worth under 0.05 eV, and any change that r²SCAN found in a larger supercell is added in each. Unless it's noted otherwise, the r²SCAN and rev-vdW-DF2 values are VASP's, shifted by our DFT code's difference from it on single points in r²SCAN. The HSE06 value comes from the same code and supercells as its levels, with no dispersion forces. The rev-vdW-DF2 value comes from single points in VASP on r²SCAN's structures and spins, at each charge within 0.5 eV of the lowest in r²SCAN. HSE06's and rev-vdW-DF2's formation energies haven't been checked against measurements.", "r²SCAN": {"program": "VASP, shifted towards our DFT code", "charge": 1, "energy_eV": 2.14}, "HSE06": {"no_value": "It isn't settled in this method."}, "rev-vdW-DF2": {"program": "VASP, shifted towards our DFT code", "charge": 1, "energy_eV": 2.54}, "agreement": {"on_the_sign": "they agree", "spread_eV": 0.4, "spread_as_percent_of_the_mean_size": 17}}, "explaining_quantities": {"about": "These are for the first supercell, and the charges that came out stable, except those whose energy is only an estimate. Each functional relaxes from the last one's structure, and stops once it's predicted to gain under 8 meV more (16 in r²SCAN, after its first step), so distances may be a few hundredths of an Å off its own minimum, or still the last one's. One k-point can split bonds that should be equal, by as much as 6% for a soft centre in a narrow gap, and so a splitting of that size doesn't show a real distortion. A guest's move off its site may be false too. Orbitals are Kohn–Sham ones at the supercell's one k-point, which misses the band edges, and count from that functional's own valence-band top with no correction for the cell's charge, so they aren't transition levels. The nearest atoms needn't all be bonded.", "host_band_edges_on_r²SCAN's_structure_with_the_mean_potentials_aligned": {"r²SCAN": {"valence_band_top_eV": 0.0, "conduction_band_bottom_eV": 0.39}, "HSE06": {"valence_band_top_eV": -0.14, "conduction_band_bottom_eV": 0.62}}, "host_static_permittivity_in_r²SCAN_principal_values": [17.6, 17.6, 17.6], "r²SCAN": {"moments_and_shares": "within VASP's atomic spheres", "by_charge": {"+1": {"nearest_atoms_Å": {"Ge": [2.54, 2.54, 2.6, 2.59, 2.8, 2.86, 2.87, 2.87, 2.88, 2.95]}, "largest_move_of_a_host_atom_Å": 0.12, "the_cell's_moment_μB": 5, "moment_on_the_guest_μB": 3.56, "highest_filled_orbital": {"eV": -0.06, "percent_on_the_guest": 23}, "lowest_empty_orbital": {"eV": 0.93, "percent_on_the_guest": 4}}}}, "HSE06": {"moments_and_shares": "Hirshfeld's and Voronoi's, in our DFT code", "by_charge": {"+1": {"is_settled": false, "nearest_atoms_Å": {"Ge": [2.55, 2.55, 2.6, 2.6, 2.82, 2.87, 2.87, 2.87, 2.87, 2.93]}, "largest_move_of_a_host_atom_Å": 0.12, "the_cell's_moment_μB": 5, "moment_on_the_guest_μB": 3.97, "highest_filled_orbital": {"eV": -0.19, "percent_on_the_guest": 9}, "lowest_empty_orbital": {"eV": 1.31, "percent_on_the_guest": 5}}}}, "DD-RSH-CAM": {"moments_and_shares": "Hirshfeld's and Voronoi's, in our DFT code", "by_charge": {"+1": {"is_settled": false, "nearest_atoms_Å": {"Ge": [2.56, 2.56, 2.6, 2.6, 2.83, 2.87, 2.87, 2.87, 2.88, 2.93]}, "largest_move_of_a_host_atom_Å": 0.13, "the_cell's_moment_μB": 5, "moment_on_the_guest_μB": 4.09, "highest_filled_orbital": {"eV": -0.19, "percent_on_the_guest": 5}, "lowest_empty_orbital": {"eV": 1.19, "percent_on_the_guest": 6}}}}}, "structure": {"host": {"relaxed_in": "r²SCAN", "relaxed_by": "our DFT code", "origin_choice": 2, "cell": {"a": 5.676}, "sites": [["Ge", "8a", 0.125, 0.125, 0.125]], "starting_structure": "a measured one from the Crystallography Open Database"}, "defect_in_r²SCAN": {"supercell_vectors_Å": [[8.515, -8.515, 0.0], [8.515, 0.0, 8.515], [0.0, -8.515, 8.515]], "the_16_nearest_atoms_from_the_guest_by_charge_Å": {"+1": [["Ge", 1.49, -1.49, 1.42], ["Ge", -1.49, 1.49, 1.42], ["Ge", -1.48, -1.47, -1.55], ["Ge", 1.47, 1.47, -1.55], ["Ge", 0.0, 0.0, 2.8], ["Ge", 0.0, -2.86, -0.08], ["Ge", -0.01, 2.87, -0.08], ["Ge", 2.87, 0.0, -0.08], ["Ge", -2.87, 0.0, -0.08], ["Ge", 0.0, 0.0, -2.95], ["Ge", 1.43, 1.43, 4.2], ["Ge", -1.43, -1.43, 4.2], ["Ge", 1.42, 4.26, 1.36], ["Ge", 4.26, 1.43, 1.36], ["Ge", -1.43, -4.26, 1.36], ["Ge", -4.27, -1.43, 1.36]]}}}, "notes": {"on all the methods": ["Charges from +4 to −2 were calculated, in a supercell of 54 atoms whose images lie 12.0 Å apart. There, at one mean-value k-point, away from Γ, VASP relaxed 45 defect structures with PBEsol, and then, with r²SCAN, the best at each charge that the defect held. A relaxation stops, often at its first step in the second functional, once it is predicted to gain under 4 meV more in the first or 8 meV in the second (16 after its first step), and that gain is counted. One that runs out of steps may have up to 50 meV left. The size correction (after Kumagai and Oba) uses a static permittivity of 17.6. Across a direct gap of only 0.35 eV that permittivity may be too large, and so the correction too small. Of the structures in PBEsol, 20 began from random places, at charges of +2, +1 and 0. Where PBEsol left other forms near the best there, the lowest few were relaxed in r²SCAN too. That stage found no clearly lower state that is counted.", "Only its likeliest places and some random ones were calculated, so a lower one may have been missed.", "A guest that takes a host atom's site, and leaves that atom between the others, can count as this defect too, but the search often misses such forms. The values aren't compared with those of the two as separate defects, which may cost less.", "Only the nearest neighbours are listed, so longer bonds may be left out.", "Every value leaves out spin–orbit coupling, which in r²SCAN narrows the host's gap by 0.09 eV (26%).", "The host was relaxed with its symmetry kept. On a coarser k-mesh that both codes took, VASP's gap with the supercell's PAW files differs from our DFT code's in HSE06 by −0.033 eV (−4.3%), and in DD-RSH-CAM by −0.028 eV (−4.0%).", "DD-RSH-CAM's share of exact exchange comes from the electronic permittivity in r²SCAN, and wasn't made self-consistent. Fitted to the screening in the random-phase approximation on r²SCAN's bands, its inverse range is 1.20 Å⁻¹.", "On r²SCAN's lattice Ge's conduction-band bottom lies at Γ in r²SCAN, and in HSE06 the valleys at Γ and L are level to within 0.01 eV. A shallow donor's estimate takes the mass at Γ, which is much lighter, so it is too shallow.", "The search can still miss a lower structure. In 91 settled defects of a random sample, twelve further random starting structures at each charge that they held lowered the least energy at some Fermi level by over 0.1 eV in 11, in r²SCAN's first supercell. The median of those falls was 0.4 eV (17% of the gap), and the largest 1.9 eV. Counting unstable charges too, 27 of 424 states fell by over 0.1 eV. This record's values include no such further random structures.", "To scale any error here, 0.1 eV is 13% of this crystal's gap in HSE06. The tests and other runs of ours that the methods' notes cite mostly used earlier builds of the programs."], "on r²SCAN": ["Aligned by the mean electrostatic potential, HSE06's valence-band top lies 0.14 eV below r²SCAN's, and its conduction-band bottom 0.23 eV above r²SCAN's, whose gap is 0.39 eV with the supercell's settings. Unless it is said below, a deep level stays put while those edges move, so its depth changes by that edge's shift.", "With r²SCAN, VASP also relaxed the states that are stable or nearly so in a larger supercell, of 128 atoms whose images lie 16.1 Å apart, and corrected them likewise. That changed their energies by −0.02 eV at +2 and −0.01 eV at +1. In that cell they and the perfect crystal were last relaxed with four k-points in place of one, which by itself changed their energies by up to 0.01 eV, except that a state with a trapped or a widely spread carrier kept one, and takes that change from a state without it. The results include those changes, while the structures are the first cell's. Any other charge takes the change of the nearest one that was repeated. Counting from the valence-band top, the first cell alone gave (+1/0) not settled.", "The level (+1/0) isn't given: a further electron may well be held like the one before it, but this method can't show how deeply. It isn't known whether the defect can turn negative.", "At a charge of +1, with five unpaired electrons and 90% of the atoms' spin on one Cr, it has 10 Ge at 2.54 to 2.95 Å.", "From its element at 0 K, whatever else that would form, it costs 0.02 eV less.", "Where Cr has a partly filled d or f shell, its levels are less sure, since r²SCAN misplaces such a shell.", "These further numbers aren't settled. By r²SCAN's own states, at +4, +3, +2, +1, 0, −1 and −2, (+1/0) lies 0.44 eV inside the conduction band. A carrier in a wide orbital is counted from its band edge there, and moves with it from r²SCAN to HSE06. The energy of so spread an electron depends on the cell. At its one k-point, the perfect crystal's lowest empty level lies 0.67 eV above the conduction-band bottom.", "These numbers aren't settled, and are only for information. With the Fermi level at the valence-band top, the formation energy came out at 2.54 eV or less at a charge of 0. A bound isn't a run's energy, but that of the next charge with a weakly bound carrier added.", "With the Fermi level at the valence-band top, the formation energy is 4.38 eV at a charge of −1. By these runs that charge is never stable, and in a larger cell the defect may not keep it.", "No formation energy is given at a charge of +4 or −2, where the spin that lay lowest in PBEsol had some of its charge in a band, so that the one that was kept may be an excited state.", "At a charge of +2, where it isn't stable, the last carriers may be the band's own, which only so small a cell holds near the defect.", "The chemical potentials rest on energies at 0 K in r²SCAN, by our DFT code, of the elements, the host and any competing phases, each relaxed within its symmetry and searched for lower magnetic states in small cells. Those phases were picked from lists of known and predicted crystals by earlier calculations and learned potentials' estimates, so one may have been missed. Unmeasured cells that seem to be only the host with a little of the guest weren't counted."], "on HSE06": ["Our DFT code then relaxed the perfect cell and eight of the defect's structures in HSE06, on the same lattice. The perfect cell's atoms hardly moved. The valence-band top is the perfect cell's highest level, moved by HSE06's step from its k-point to the true top, and the gap of 0.8 eV is HSE06's by our DFT code.", "At each structure's end our DFT code searched for a lower electronic state, with the net spin free. The atoms were held in that search, so it can miss a state that is lower only once they have moved. At a charge of +4 it found a state 1.76 eV lower, with a net moment of 4.0 μB, which isn't counted, since a carrier is in a band or a wide orbital there, which gains too much by exchange with itself in so small a cell. At a charge of −2 the state that counts is that search's, with four unpaired electrons, and lies 0.12 eV below the state with two unpaired electrons from which the search began, which is part of its gain on relaxing.", "With r²SCAN, VASP also relaxed the states that are stable or nearly so in a larger supercell, of 128 atoms whose images lie 16.1 Å apart, and corrected them likewise. That changed their energies by −0.02 eV at +2 and −0.01 eV at +1. In that cell they and the perfect crystal were last relaxed with four k-points in place of one, which by itself changed their energies by up to 0.01 eV, except that a state with a trapped or a widely spread carrier kept one, and takes that change from a state without it. HSE06 wasn't run in that cell, and its energies at those charges are given the same changes. Any other charge takes the change of the nearest one that was repeated.", "As the Fermi level rises through the gap, the defect's charge goes from +1 to 0. (+1/0) isn't settled: at a charge of 0, a further electron may well be held like the one before it, but this method can't show by how much. It isn't known whether the defect can turn negative.", "Counting from the valence-band top, the study from r²SCAN's energies, in the same gap, has (+1/0) not settled.", "At a charge of +1, with five unpaired electrons and 79% of the atoms' spin on one Cr, it has 10 Ge at 2.55 to 2.93 Å.", "The defect's own relaxation in HSE06 gained 0.03 eV at +4, 0.00 eV at +2, 0.01 eV at +1, 0.02 eV at 0, 0.04 eV at −1 and 0.16 eV at −2.", "Where Cr has a partly filled d or f shell, its levels are less sure, since its starting structures and spins come from semilocal functionals, and a hybrid too can misplace such a shell.", "These further numbers aren't settled. By HSE06's own states, at +4, +2, +1, 0, −1 and −2, (+1/0) lies 0.35 eV inside the conduction band. The energy of so spread an electron depends on the cell. At its one k-point, the perfect crystal's lowest empty level lies 0.69 eV above the conduction-band bottom, and the electron gains up to 0.11 eV by exchange with itself."], "on DD-RSH-CAM": ["Our DFT code then relaxed the perfect cell and eight of the defect's structures in DD-RSH-CAM, on the same lattice. The perfect cell's atoms hardly moved. The valence-band top is the perfect cell's highest level, moved by DD-RSH-CAM's step from its k-point to the true top, and the gap of 0.7 eV is DD-RSH-CAM's by our DFT code. DD-RSH-CAM's share of exact exchange falls from 100% at short range to 6% at long range, which is the inverse of the crystal's electronic permittivity, and is half way between at 0.4 Å.", "At each structure's end our DFT code searched for a lower electronic state, with the net spin free. The atoms were held in that search, so it can miss a state that is lower only once they have moved. For the states that count it found none more than 0.03 eV lower.", "With r²SCAN, VASP also relaxed the states that are stable or nearly so in a larger supercell, of 128 atoms whose images lie 16.1 Å apart, and corrected them likewise. That changed their energies by −0.02 eV at +2 and −0.01 eV at +1. In that cell they and the perfect crystal were last relaxed with four k-points in place of one, which by itself changed their energies by up to 0.01 eV, except that a state with a trapped or a widely spread carrier kept one, and takes that change from a state without it. DD-RSH-CAM wasn't run in that cell, and its energies at those charges are given the same changes. Any other charge takes the change of the nearest one that was repeated.", "As the Fermi level rises through the gap, the defect's charge goes from +1 to 0. (+1/0) isn't settled: at a charge of 0, a further electron may well be held like the one before it, but this method can't show by how much. It isn't known whether the defect can turn negative.", "Counting from the valence-band top, the study from r²SCAN's energies, in HSE06's gap of 0.8 eV, has (+1/0) not settled.", "At a charge of +1, with five unpaired electrons and 82% of the atoms' spin on one Cr, it has 10 Ge at 2.56 to 2.93 Å.", "In DD-RSH-CAM some of the charge is in a band at a charge of +4, −1 and −2, so those are left out.", "The defect's own relaxation in DD-RSH-CAM gained 0.01 eV at +2, 0.01 eV at +1 and 0.06 eV at 0.", "Where Cr has a partly filled d or f shell, its levels are less sure, since its starting structures and spins come from semilocal functionals, and a hybrid too can misplace such a shell.", "These further numbers aren't settled. By DD-RSH-CAM's own states, at +4, +2, +1, 0, −1 and −2, (+1/0) lies 0.28 eV inside the conduction band. The energy of so spread an electron depends on the cell. At its one k-point, the perfect crystal's lowest empty level lies 0.60 eV above the conduction-band bottom, and the electron gains up to 0.10 eV by exchange with itself."]}, "run_times": ["HSE06 single point, with a search for lower states, in our DFT code (54 atoms): 13 s on one H100.", "HSE06 relaxation, with a search for lower states, in our DFT code (54 atoms): 10 s on one H100.", "HSE06 band edges of the host in our DFT code (2 atoms): 6 s on 16 vCPUs (AMD EPYC).", "HSE06 relaxation, with a search for lower states, in our DFT code, 8 runs (55 atoms): 24 to 37 s each on one H200.", "DD-RSH-CAM single point, with a search for lower states, in our DFT code (54 atoms): 25 s on one H100.", "DD-RSH-CAM relaxation, with a search for lower states, in our DFT code, 9 runs (54 to 55 atoms): 16 to 55 s each on one H200.", "DD-RSH-CAM band edges of the host in our DFT code (2 atoms): 6 s on 16 vCPUs (AMD EPYC).", "HSE06 single point of a reference in our DFT code (2 atoms): 29 s on 8 vCPUs (AMD EPYC).", "r²SCAN single point, with a search for lower states, in our DFT code, 2 runs (54 to 55 atoms): 40 to 216 s each on 8 vCPUs (AMD EPYC, Intel Xeon).", "r²SCAN single point of a reference in our DFT code (2 atoms): 8 s on 8 vCPUs (AMD EPYC)."]}